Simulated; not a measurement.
{"formula": "K2Th(BO3)2", "space_group": "R-3m", "property": "band gap", "method": {"name": "HSE06, without phonons or spin–orbit coupling, but for the values that name the coupling", "program": "dft", "known_error": "In our tests on crystals other than halides to which it gave 4 to 6 eV, HSE06 missed 14 measured band gaps by 0.4 eV on average, nearly always too narrow, and 28 edges of absorption by as much, either way."}, "notes": ["The change that spin–orbit coupling makes to the gap is from HSE06 made self-consistent with it."], "values": {"band_gap_eV": 5.56, "gap_type": "direct", "valence_top_at": "Γ", "conduction_bottom_at": "Γ", "least_direct_gap_eV": 5.56, "band_gap_with_spin_orbit_eV": 5.56, "least_direct_gap_with_spin_orbit_eV": 5.56}, "structure": {"cell": {"a": 5.514, "c": 18.418}, "sites": [["K", "6c", 0, 0, 0.2062], ["Th", "3a", 0, 0, 0], ["B", "6c", 0, 0, 0.4116], ["O", "18h", 0.1444, 0.8556, 0.5889]], "relaxed_in": "r²SCAN", "starting_structure": "a calculated one from the Alexandria database"}, "ground_state": {"method": "r²SCAN", "program": "dft", "energy_above_hull_meV_per_atom": 34, "band_gap_eV": 4.52, "band_gap_with_spin_orbit_eV": 4.52, "magnetic_order": "none"}, "run_times": {"this_property": ["HSE06 single point with band energies (11 atoms, 36 k-points, bands at 3 k-points): 9 s on 16 vCPUs (Intel Xeon).", "HSE06 single point (11 atoms, 25 k-points): 10 s on 16 vCPUs (Intel Xeon).", "HSE06+SOC single point (11 atoms, 25 k-points): 26 s on 16 vCPUs (Intel Xeon).", "Together these used 12 vCPU-minutes."]}}